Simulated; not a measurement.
{"formula": "Ca2PbO4", "space_group": "Pbam", "property": "orbital make-up of the electronic states", "method": {"name": "r²SCAN, with Löwdin's projections of the states", "program": "our DFT code", "known_error": "In our tests on 61 crystals, our DFT code and VASP agreed within 0.05 eV on a centre and 1 point on a share nine times in ten, but another choice of orbitals often changes a share by 10 to 60% of itself, and typically moves a centre by 0.1 eV, or by 0.3 for an early metal's d and 0.7 for a metal's p."}, "notes": ["Our DFT code projects the states on free atoms' orbitals, made orthogonal by Löwdin's method, and our own script averages over energy, so counts and shares are approximate.", "A shell's centre is the mean energy of the middle 80% of its filled states, over all its element's atoms, and its marks are the means around their 10% and 90% points. Its count includes its share of the bonds, so a formally empty shell has one too.", "What a shell has below the lowest energy that is counted, as in the 2s bands of N, O and F, is left out, so its count can be short.", "Energies are from the valence-band top, and states are counted down to −12 eV, or −17 for Pb 6s. A shell may have gaps between its marks, so its centre is a mean and needn't be a level. Weight in a distant band can pull a mark far out, and the centre too.", "The shares of the highest filled and the lowest empty state are means over any states that are degenerate with them. Those within 0.3 eV can differ, since a flatter band nearby can outweigh that state.", "The rest of the states lies in shells that aren't named, such as most elements' outer s, or in no orbital, as between the atoms. Most metals' empty p shells aren't projected on, so their neighbours' counts and shares take in part of that weight.", "The empty d shell of Ca is projected on for the shares, and not for the counts.", "The d shell of Ca is wide enough to take in part of the neighbours' states, so its weight in the filled states can be too high.", "These states are calculated without spin–orbit coupling, which would split Pb 6p.", "The remaining notes are on the crystal's structure and ground state.", "The gap in r²SCAN is typically 20 to 30% too narrow, by our tests."], "structure": {"cell": {"a": 5.833, "b": 9.781, "c": 3.387}, "sites": [["Ca", "4g", 0.0723, 0.3184, 0], ["Pb", "2b", 0, 0, 0.5], ["O", "4g", 0.2397, 0.0479, 0], ["O", "4h", 0.1399, 0.7995, 0.5]], "relaxed_in": "r²SCAN", "starting_structure": "a measured one from the Crystallography Open Database"}, "values": {"filled_shells": {"Pb 6s": {"electrons_per_atom": 1.0, "centre_eV": -6.42, "lower_mark_eV": -7.0, "upper_mark_eV": -6.0}, "Pb 6p": {"electrons_per_atom": 0.9, "centre_eV": -2.91, "lower_mark_eV": -3.5, "upper_mark_eV": -1.9}, "O 2p": {"electrons_per_atom": 5.1, "centre_eV": -1.47, "lower_mark_eV": -3.5, "upper_mark_eV": -0.4}}, "shares_within_0.3_eV_of_the_valence_band_top_percent": {"O 2p": 93, "Ca 3d": 3, "the rest": 4}, "shares_within_0.3_eV_of_the_conduction_band_bottom_percent": {"O 2p": 37, "Pb 6s": 23, "Ca 3d": 5, "the rest": 34}, "shares_of_the_highest_filled_state_percent": {"O 2p": 95, "Ca 3d": 1, "the rest": 4}, "shares_of_the_lowest_empty_state_percent": {"O 2p": 34, "Pb 6s": 22, "Ca 3d": 5, "the rest": 39}}, "ground_state": {"method": "r²SCAN", "program": "our DFT code", "energy_above_hull_meV_per_atom": 0, "magnetic_order": "none"}, "run_times": {"this_property": ["Our DFT code, r²SCAN single point with density of states, 2 runs (14 atoms, 120 k-points, 960-point k-mesh for the density of states): 20 s each on 16 vCPUs (AMD EPYC).", "Of these, the runs added for the analysis of the shells (methods run: r²SCAN) used 5.3 vCPU-minutes.", "Of these, the runs added for the analysis of the band edges (methods run: r²SCAN) used 5.3 vCPU-minutes.", "A calculation may also rest on runs that weren't added for it."]}}